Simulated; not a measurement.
{"formula": "Sc2Pt5Ga", "space_group": "Pbam", "property": "plasma frequency and Fermi velocity", "method": {"name": "r²SCAN", "program": "The DFT code and BoltzTraP2 26.3.1", "known_error": "In our tests on 28 metals, its plasma frequencies missed the measured ones by 13% in the median and were mostly too high, most of all in the magnets Fe and FeSn, at 1.7 and 2.6 times the measured."}, "notes": ["BoltzTraP2 interpolated the bands from 972 irreducible k-points. The sums over the Fermi surface are at 300 K, without spin–orbit coupling. The plasma frequency is Drude's, unscreened. All electrons are taken to have one mean free path λ, which isn't calculated. Correlations that make electrons heavier are left out."], "values": {"plasma_frequency_eV": 2.92, "rms_fermi_velocity_1e5_m_per_s": 3.1, "resistivity_times_mean_free_path_1e-16_ohm_m2": 20.8, "lowest_plasma_frequency_eV": 2.82, "highest_plasma_frequency_eV": 3.06, "resistivity_times_mean_free_path_along_best_axis_1e-16_ohm_m2": 20.5, "resistivity_times_mean_free_path_along_worst_axis_1e-16_ohm_m2": 21.4}, "structure": {"cell": {"a": 5.636, "b": 11.213, "c": 4.006}, "sites": [["Sc", "4g", 0.2012, 0.1379, 0], ["Pt", "2b", 0, 0, 0.5], ["Pt", "4g", 0.2067, 0.3898, 0], ["Pt", "4h", 0.0456, 0.7462, 0.5], ["Ga", "2d", 0, 0.5, 0.5]], "relaxed_in": "r²SCAN", "starting_structure": "a calculated one from the Alexandria database"}, "ground_state": {"method": "r²SCAN", "program": "dft", "energy_above_hull_meV_per_atom": 5, "magnetic_order": "none"}, "notes_on_the_results": {"notes": ["The plasma frequency is 3.06 eV along b, 2.87 along a and 2.82 along c, with a root mean square of 2.92. On their own k-mesh, these sums have 0.54 states per eV and atom at the Fermi level.", "The resistivity times λ is 20.5 × 10⁻¹⁶ Ω m² along a, 20.7 along b and 21.4 along c, with a harmonic mean of 20.8."]}, "run_times": {"this_property": ["r²SCAN single point with band energies, 8 runs (16 atoms, 180 k-points): from 12 s (bands at 64 k-points) to 89 s (bands at 320 k-points) on 16 vCPUs, summing to 6.0 min.", "BoltzTraP2, band interpolation and Boltzmann transport, 4 runs (16 atoms, 7 bands): from 2 s (64 irreducible k-points) to 5 s (972 irreducible k-points) on 4 vCPUs (Intel Xeon), summing to 11 s.", "Together these used 98 vCPU-minutes."]}}